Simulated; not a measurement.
{"formula": "CaAg2O4", "space_group": "I4_1/a", "property": "band gap under pressure", "method": {"name": "r²SCAN, from cells of slightly less and more volume with the shape and atoms relaxed, at 0 K", "program": "dft", "known_error": "In our tests of r²SCAN on nine mostly stiff crystals without moments, the gap's dE/d ln V was on average 1.0 eV from the measured one and its dE/dP 7 meV per GPa, though a soft crystal's error per GPa can be many times that."}, "notes": ["The remaining notes are on the crystal's structure and ground state.", "In our tests on oxides and fluorides of Cu or Ag that is beyond divalent, the gap in r²SCAN was typically 45 to 65% narrower than HSE06's, which may itself be too wide."], "caution": "The crystal's structure or ground state is in some doubt; see the notes after the results.", "values": {"gap_slope_with_pressure_meV_per_GPa": 11.5, "gap_slope_with_log_volume_eV": -1.24, "least_direct_gap_slope_with_log_volume_eV": -1.68, "hydrostatic_bulk_modulus_GPa": 108}, "structure": {"origin_choice": 2, "cell": {"a": 5.939, "c": 10.056}, "sites": [["Ag", "8c", 0, 0, 0], ["Ca", "4b", 0, 0.25, 0.625], ["O", "16f", 0.1488, 0.0456, 0.8233]], "relaxed_in": "r²SCAN", "starting_structure": "a calculated one from the Materials Project"}, "ground_state": {"method": "r²SCAN", "program": "dft", "energy_above_hull_meV_per_atom": 0, "band_gap_eV": 1.33, "magnetic_order": "none"}, "notes_on_the_results": {"notes": ["With 2% less and more volume (steps of 0.02 in ln V), and the shape and atoms relaxed, the pressure changes by +2.27 and −2.06 GPa, which is a bulk modulus of 108 GPa. Each 1% of volume changes a by 0.41% and c by 0.17%.", "The r²SCAN gap changes by +24 meV when squeezed and by −25 meV when stretched, so dE/d ln V is −1.24 eV and dE/dP is 11.5 meV per GPa.", "The least direct gap changes by +34 meV when squeezed and by −33 meV when stretched, so its dE/d ln V is −1.68 eV and its dE/dP is 15.5 meV per GPa.", "The remaining notes are on the crystal's structure and ground state.", "Learned potentials relaxed some other structures of this formula and put them higher, and DFT didn't calculate them, so one may still be lower."]}, "run_times": {"this_property": ["r²SCAN relaxation in a fixed cell, 5 runs (14 atoms, 245 k-points): from 6 s (1 step) to 12 s (3 steps) on 16 vCPUs (AMD EPYC), summing to 46 s.", "r²SCAN single point with band energies, 3 runs (14 atoms, 4×4×4 k-mesh, bands at 45 k-points): 14 to 22 s each on 4 vCPUs (AMD EPYC), summing to 51 s.", "Together these used 16 vCPU-minutes."]}}